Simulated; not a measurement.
{"material": "amorphous SiO₂/largely crystalline HfO₂ with an oxide layer of 75% Ac and 25% Eu", "family": "dipole layers between amorphous silica and largely crystalline hafnia", "design": {"dopant": "Eu", "codopant": "Ac", "share": 75}, "added_cations_1e14_per_cm2": {"Ac": 5.44, "Eu": 1.81}, "method": "Learned potentials made this structure. NEP89 quenched the two films, and PET-MAD relaxed them, and then, with every mass set to 25 u, melted the middle of the stack at 5000 K, held it at 3200 K for 4.5 ps, cooled it to 1400 K in 9 ps and then to 100 K, and relaxed it. r²SCAN in VASP at 420 eV (PAW, Γ point, dipole correction) then relaxed it for up to 12 steps, towards 0.12 eV/Å. Atoms tagged 0 stayed where the potentials put them, and those tagged 2 moved as one body. A threshold shift is the vacuum step of a blank, which is the same stack with a layer of HfO₂, less this stack's. The learned potential is poor for open 4f shells, so it melted Y in place of Eu, and only the DFT relaxation tells the two apart. There Eu is trivalent, with its 4f electrons held in the core, so their levels are left out of the gap. Our DFT code has no PAW file of Eu, Gd or Yb with 4f in the core, so VASP calculated these cells. The undoped ones are our DFT code's.", "check_against_measurements": "This method missed its check: for six elements, differences between mean shifts were 0.32 V off, where 0.25 was allowed and predicting no change gives 0.44. That supports a large change's direction, and not its size. The other quantities are unchecked. No measured shift was compared for Ac. No measured shift was compared for Eu.", "limits": "There is no silicon channel, gate metal or fixed charge, and the layer was put at the interface by hand. The potentials have no explicit long-range electrostatics. PET-MAD's energies favour large dipoles more than r²SCAN's do, so it probably exaggerates differences between layers. The slab's free faces can set its gap. The melt's height is fixed by an assumed volume for each oxide, which the added thickness mostly repeats.", "note": "This is one small glass. Its step scatters from glass to glass by 0.6 to 1.2 V, depending on the layer, so only the mean of many is a prediction. A state's shares are of its weight inside VASP's PAW spheres, and another division would give other shares.", "zero_of_the_shifts": "The blank only adds HfO₂ to HfO₂, which should shift nothing, yet its vacuum step lies 0.26 ± 0.05 V from that of the stack with no layer, for an unknown cause. So the zero of these shifts is unsure by about that much, and those from the blank were mostly more negative than the measured ones.", "threshold_shift_of_all_cells_V": {"mean": -0.591, "standard_error": 0.068, "cells": 127, "mean_from_the_stack_with_no_layer": -0.326}, "r2SCAN": {"vacuum_step_hafnia_less_silica_eV": -1.038, "slab_gap_eV": 4.13, "highest_filled_state_shares": {"O": 0.8, "Si": 0.0, "Hf": 0.03, "Eu": 0.1, "Ac": 0.06}, "lowest_empty_state_shares": {"O": 0.14, "Si": 0.0, "Hf": 0.85, "Eu": 0.0, "Ac": 0.0}, "threshold_shift_V": 0.012, "largest_force_left_eV_per_angstrom": 0.747, "dopants": {"Ac": {"effective_coordination_number": 5.56, "oxygen_bond_angstrom": 2.548, "share_of_its_oxygens_on_Si": 0.5, "share_of_its_oxygens_on_Hf": 0.46}, "Eu": {"effective_coordination_number": 5.3, "oxygen_bond_angstrom": 2.302, "share_of_its_oxygens_on_Si": 0.58, "share_of_its_oxygens_on_Hf": 0.42}}, "Si_O_Si_bridges": 42, "oxygens_on_one_Si": 12, "O_O_bonds": 0}, "structure_from_the_learned_potentials": {"cell_angstrom": [10.5, 10.5, 30.0], "elements": "O Si O Si O O O O O O Si O Si O O O O Si O Si O O O Si O O Si O O O O Si Si Si O O Si O Si O O O O O O O Si Si Si O Si O Si Si O Si O O O O Si O Si Si O O O O O O Si O O Hf O O O O O O O Hf O O Hf O O Hf Hf Hf Hf O O O O O Hf O O O O O Hf O Hf Hf Hf O Hf O Hf Hf O O O Hf O Hf Hf O O O O Hf O O O O O O Hf O O Hf O O Hf O O Hf Hf O O O Eu O O O O O Ac Ac Ac O Ac O Eu O O Ac O Ac O O", "tags": "10001100010110110101101110011001111100011100111000100111100001000000010011211212221112221112221121211221212112211211211221221222211222112112221111111111111111111111", "positions_angstrom": [[0.176, 3.542, 12.413], [8.499, 0.38, 6.72], [6.005, 5.307, 8.312], [9.253, 5.872, 7.255], [6.132, 2.323, 12.079], [8.702, 1.983, 11.583], [2.183, 1.842, 8.501], [8.112, 10.235, 8.163], [0.698, 2.908, 6.58], [5.842, 9.217, 9.77], [9.8, 2.844, 7.427], [7.176, 9.03, 12.51], [1.004, 2.148, 9.574], [5.594, 0.103, 7.693], [1.824, 8.37, 12.504], [5.979, 6.457, 15.761], [1.512, 9.627, 8.169], [7.211, 2.247, 10.92], [10.091, 1.973, 8.764], [9.299, 6.735, 10.124], [4.637, 4.205, 10.324], [7.318, 10.379, 5.708], [6.879, 0.98, 9.993], [3.262, 8.542, 13.235], [1.278, 4.299, 16.948], [7.854, 5.862, 6.422], [1.434, 7.113, 6.406], [1.371, 1.634, 15.716], [3.201, 8.297, 10.033], [1.994, 0.681, 6.14], [9.397, 4.352, 7.793], [0.76, 7.212, 12.173], [10.33, 1.464, 15.24], [10.205, 1.961, 12.132], [1.54, 5.746, 11.778], [4.231, 9.344, 12.093], [5.011, 2.874, 6.505], [5.503, 6.865, 6.205], [4.252, 7.87, 6.212], [7.156, 3.565, 9.975], [10.33, 6.87, 13.415], [0.748, 1.377, 11.006], [9.069, 6.907, 8.518], [4.816, 9.271, 5.497], [7.923, 7.042, 10.872], [5.425, 7.248, 11.349], [0.584, 4.574, 11.158], [2.5, 8.381, 8.561], [2.096, 2.129, 6.896], [8.59, 2.023, 6.697], [4.682, 8.575, 10.687], [5.71, 4.23, 5.924], [5.738, 3.947, 9.188], [6.934, 7.53, 12.036], [9.753, 5.219, 10.533], [7.352, 6.661, 14.971], [3.254, 9.608, 14.435], [1.685, 7.072, 8.025], [0.053, 6.23, 6.287], [9.991, 10.393, 6.414], [1.025, 9.971, 6.639], [3.76, 7.1, 13.756], [6.66, 10.376, 8.875], [6.28, 5.552, 6.711], [3.852, 8.416, 7.679], [5.303, 1.534, 5.623], [3.381, 3.003, 6.471], [5.571, 2.79, 8.049], [1.128, 8.597, 5.811], [1.321, 3.68, 10.053], [5.718, 0.02, 6.07], [2.946, 6.941, 5.72], [9.91, 5.5, 18.851], [6.519, 1.539, 20.317], [6.45, 9.328, 22.684], [3.066, 5.558, 18.749], [1.414, 7.883, 20.323], [6.448, 4.081, 22.685], [8.026, 8.112, 15.326], [8.2, 3.755, 24.496], [8.2, 9.006, 24.497], [4.698, 5.195, 22.978], [4.368, 8.841, 17.24], [9.6, 0.15, 15.811], [9.889, 1.569, 20.355], [9.949, 9.329, 22.68], [1.206, 1.312, 24.443], [8.198, 10.444, 22.97], [2.943, 3.2, 16.239], [2.928, 1.52, 20.29], [1.076, 4.102, 18.948], [9.952, 1.354, 22.489], [4.7, 1.312, 24.443], [2.946, 4.082, 22.686], [8.263, 5.358, 15.331], [8.186, 0.335, 20.794], [4.7, 10.442, 22.971], [6.342, 0.377, 18.624], [1.197, 3.752, 24.503], [6.684, 8.302, 19.18], [4.705, 2.659, 20.379], [6.449, 6.605, 22.494], [2.948, 7.858, 24.075], [8.186, 5.798, 20.789], [2.948, 2.606, 24.07], [4.723, 4.126, 18.989], [9.949, 2.608, 24.071], [6.415, 5.459, 18.887], [0.955, 9.459, 19.109], [1.194, 9.006, 24.497], [1.199, 5.193, 22.978], [10.099, 6.765, 20.37], [6.948, 6.505, 13.321], [2.951, 1.359, 22.483], [1.213, 2.669, 20.434], [2.945, 6.602, 20.436], [4.695, 3.753, 24.499], [6.276, 6.783, 20.365], [4.929, 9.492, 19.046], [9.952, 4.078, 22.684], [8.192, 1.316, 24.441], [1.386, 8.852, 17.303], [1.205, 6.565, 24.447], [1.198, 10.445, 22.97], [8.145, 2.901, 20.753], [2.954, 6.608, 22.491], [2.947, 9.333, 22.688], [9.948, 6.604, 22.493], [8.201, 6.564, 24.449], [9.641, 8.33, 19.285], [8.196, 4.245, 19.316], [6.447, 1.355, 22.485], [4.7, 9.002, 24.497], [6.45, 7.856, 24.075], [1.173, 0.195, 20.838], [2.902, 2.897, 18.548], [9.949, 7.861, 24.073], [4.453, 7.901, 20.258], [4.768, 0.18, 20.797], [6.447, 2.607, 24.068], [8.201, 5.194, 22.976], [4.699, 6.562, 24.453], [2.93, 0.026, 18.857], [4.696, 5.383, 20.82], [2.774, 10.292, 16.465], [9.45, 2.815, 15.34], [4.578, 4.225, 16.947], [1.2, 5.366, 20.767], [9.782, 3.032, 18.796], [10.25, 1.105, 13.525], [4.558, 4.916, 12.6], [4.946, 1.051, 13.653], [8.26, 9.536, 17.744], [2.665, 4.422, 14.689], [3.826, 6.652, 16.287], [10.07, 0.377, 18.73], [8.363, 9.915, 14.081], [5.341, 3.489, 14.266], [10.475, 7.663, 10.792], [6.87, 3.191, 15.902], [4.043, 1.546, 15.903], [0.104, 4.914, 14.879], [6.661, 3.018, 18.598], [6.937, 0.81, 14.816]]}, "structure_after_r2SCAN": {"cell_angstrom": [10.5, 10.5, 30.0], "elements": "O Si O Si O O O O O O Si O Si O O O O Si O Si O O O Si O O Si O O O O Si Si Si O O Si O Si O O O O O O O Si Si Si O Si O Si Si O Si O O O O Si O Si Si O O O O O O Si O O Hf O O O O O O O Hf O O Hf O O Hf Hf Hf Hf O O O O O Hf O O O O O Hf O Hf Hf Hf O Hf O Hf Hf O O O Hf O Hf Hf O O O O Hf O O O O O O Hf O O Hf O O Hf O O Hf Hf O O O Eu O O O O O Ac Ac Ac O Ac O Eu O O Ac O Ac O O", "tags": "10001100010110110101101110011001111100011100111000100111100001000000010011211212221112221112221121211221212112211211211221221222211222112112221111111111111111111111", "positions_angstrom": [[0.149, 3.62, 12.333], [8.499, 0.38, 6.72], [6.005, 5.307, 8.312], [9.253, 5.872, 7.255], [6.376, 2.271, 12.24], [8.827, 1.977, 11.388], [2.183, 1.842, 8.501], [8.112, 10.235, 8.163], [0.698, 2.908, 6.58], [5.865, 9.187, 9.724], [9.8, 2.844, 7.427], [7.114, 9.108, 12.618], [1.017, 2.232, 9.543], [5.594, 0.103, 7.693], [1.747, 8.61, 12.306], [5.915, 6.77, 15.555], [1.512, 9.627, 8.169], [7.271, 2.232, 10.942], [10.091, 1.973, 8.764], [9.232, 6.834, 10.118], [4.564, 4.159, 10.241], [7.318, 10.379, 5.708], [6.839, 0.982, 10.006], [3.174, 8.686, 13.079], [1.716, 4.609, 16.606], [7.854, 5.862, 6.422], [1.434, 7.113, 6.406], [1.608, 1.979, 15.374], [3.229, 8.239, 10.008], [1.994, 0.681, 6.14], [9.397, 4.352, 7.793], [0.697, 7.41, 12.081], [10.577, 1.55, 15.027], [10.28, 2.023, 12.028], [1.394, 5.897, 11.751], [4.229, 9.43, 11.981], [5.011, 2.874, 6.505], [5.503, 6.865, 6.205], [4.252, 7.87, 6.212], [7.129, 3.553, 9.999], [10.255, 7.27, 13.368], [0.894, 1.465, 10.964], [9.069, 6.907, 8.518], [4.816, 9.271, 5.497], [7.883, 7.262, 10.834], [5.432, 7.288, 11.392], [0.5, 4.684, 11.111], [2.5, 8.381, 8.561], [2.096, 2.129, 6.896], [8.59, 2.023, 6.697], [4.706, 8.572, 10.654], [5.71, 4.23, 5.924], [5.738, 3.947, 9.188], [6.929, 7.602, 12.086], [9.629, 5.323, 10.579], [7.394, 6.685, 14.988], [3.209, 9.724, 14.29], [1.685, 7.072, 8.025], [0.053, 6.23, 6.287], [9.991, 10.393, 6.414], [1.025, 9.971, 6.639], [3.588, 7.22, 13.578], [6.66, 10.376, 8.875], [6.28, 5.552, 6.711], [3.852, 8.416, 7.679], [5.303, 1.534, 5.623], [3.381, 3.003, 6.471], [5.571, 2.79, 8.049], [1.128, 8.597, 5.811], [1.205, 3.813, 9.951], [5.718, 0.02, 6.07], [2.946, 6.941, 5.72], [10.216, 5.775, 18.48], [6.8, 1.858, 19.968], [6.729, 9.676, 22.334], [3.306, 5.796, 18.473], [1.639, 8.16, 20.218], [6.727, 4.429, 22.336], [8.271, 8.022, 15.368], [8.48, 4.103, 24.147], [8.479, 9.355, 24.147], [4.977, 5.544, 22.629], [4.621, 9.233, 16.901], [10.269, 0.073, 15.615], [10.193, 1.879, 19.985], [10.228, 9.677, 22.331], [1.486, 1.661, 24.094], [8.478, 10.792, 22.621], [3.365, 3.359, 15.637], [3.216, 1.84, 19.963], [1.414, 4.364, 18.598], [10.231, 1.703, 22.14], [4.98, 1.661, 24.094], [3.226, 4.43, 22.336], [8.191, 5.308, 15.404], [8.473, 0.654, 20.442], [4.98, 10.791, 22.622], [6.571, 0.728, 18.285], [1.476, 4.101, 24.154], [6.922, 8.652, 18.908], [5.022, 2.971, 20.057], [6.728, 6.954, 22.144], [3.228, 8.207, 23.726], [8.466, 6.093, 20.432], [3.228, 2.954, 23.721], [4.968, 4.404, 18.644], [10.229, 2.957, 23.722], [6.666, 5.751, 18.583], [1.234, 9.663, 18.95], [1.474, 9.354, 24.148], [1.478, 5.542, 22.629], [10.365, 7.01, 20.03], [7.143, 6.53, 13.293], [3.231, 1.707, 22.134], [1.477, 2.961, 20.122], [3.194, 6.906, 20.116], [4.974, 4.101, 24.15], [6.521, 7.091, 20.002], [5.157, 9.827, 18.68], [10.232, 4.426, 22.335], [8.471, 1.664, 24.091], [1.886, 8.736, 17.331], [1.484, 6.914, 24.098], [1.477, 10.793, 22.621], [8.43, 3.22, 20.37], [3.233, 6.957, 22.142], [3.227, 9.682, 22.339], [10.228, 6.953, 22.144], [8.48, 6.913, 24.1], [9.93, 8.612, 19.026], [8.488, 4.555, 18.935], [6.727, 1.704, 22.135], [4.98, 9.351, 24.147], [6.729, 8.205, 23.726], [1.437, 0.505, 20.549], [3.184, 3.155, 18.334], [10.229, 8.209, 23.723], [4.666, 8.178, 19.796], [5.054, 0.498, 20.475], [6.726, 2.956, 23.719], [8.48, 5.543, 22.627], [4.979, 6.91, 24.104], [3.161, 0.297, 18.625], [4.941, 5.714, 20.506], [2.716, 10.587, 16.275], [9.578, 2.799, 15.225], [4.794, 4.412, 16.645], [1.476, 5.645, 20.433], [10.086, 3.32, 18.449], [10.4, 1.145, 13.367], [4.44, 4.97, 12.513], [5.397, 0.64, 13.697], [8.49, 9.854, 17.453], [2.58, 4.46, 14.136], [3.746, 7.055, 16.192], [10.467, 0.642, 18.403], [8.916, 9.567, 13.949], [5.035, 3.396, 14.212], [10.428, 7.794, 10.679], [6.951, 3.091, 15.706], [4.302, 1.564, 15.813], [0.206, 4.987, 14.769], [6.946, 3.322, 18.258], [7.478, 0.511, 14.87]]}, "run_times": ["melt and quench of 2 cells with the learned potential PET-MAD, 64 runs (164 atoms): 3,180 to 7,196 s each on 4 vCPUs (AMD EPYC).", "r²SCAN relaxation in VASP, 128 runs (164 atoms): 1,221 to 12,076 s each on 16 vCPUs (AMD EPYC, Intel Xeon).", "HSE06 single point in VASP, 4 runs (164 atoms): 1,514 to 2,201 s each on 16 vCPUs (AMD EPYC)."]}